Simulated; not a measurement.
{"title": "SiH₄(g) → SiH₃* + H*, at the two atoms of one dimer (bare Si and bare Si) on Si(001)-2×1, strained by +1.5% in its plane", "sort": "dissociative adsorption", "process": "epitaxy on Si from the vapour, or its doping, pretreatment or contamination", "equation": "SiH₄(g) → SiH₃* + H*", "surface": "Si(001)-2×1, strained by +1.5% in its plane: rows of dimers, eight to a cell. It is clean. The site is the two atoms of one dimer (Si and Si), which are bare. In the equation, * marks a group on the surface.", "molecules": ["silane"], "series": [{"series": "dissociative adsorption, as the strain changes (reaction: SiH₄(g) → SiH₃* + H*; crystal: Si; face: (001)-2×1; cover of the other sites: none; at the two atoms of one dimer (bare Si and bare Si))", "what_changes": "the strain", "here": "strained by +1.5% in its plane"}, {"series": "dissociative adsorption, as the reaction changes (crystal: Si; face: (001)-2×1; cover of the other sites: none; strain: strained by +1.5% in its plane; at the two atoms of one dimer (bare Si and bare Si))", "what_changes": "the reaction", "here": "SiH₄(g) → SiH₃* + H*"}, {"series": "dissociative adsorption, as the crystal changes (reaction: SiH₄(g) → SiH₃* + H*; face: (001)-2×1; cover of the other sites: none; site: the two atoms of one dimer; strain: strained by +1.5% in its plane)", "what_changes": "the crystal", "here": "Si, at the two atoms of one dimer (bare Si and bare Si)"}], "method": {"slab": "The slab has 7 atomic layers, and was built, before its strain, at the bulk's r²SCAN+rVV10 lattice constants. Its lowest two layers are held, as is the underside's ending of H. The top's reconstruction and cover were chosen, and weren't tested against others. For this record DFT relaxed all but the 64 held atoms of the slab's 144 (Si₁₁₂H₃₂), in a periodic cell of 15.61 by 15.61 Å at 90° (2.44 nm²) that is 25 Å high.", "dft": "Plane-wave PAW DFT in our DFT code, with a cutoff of 510 eV (around which the plane waves fade out), the single k-point (0.25, 0.25), Gaussian smearing of 0.02 eV and a dipole correction. Each gas is one molecule in a box, at the same cutoff. Structures were converged on r²SCAN+rVV10's own forces, to 0.03 eV/Å unless a doubt says otherwise, by our optimiser, in which a learned potential only chooses the next point. Each energy is then a single point with a search for lower electronic states, magnetic ones included. The values in HSE06-D3(BJ), rev-vdW-DF2 and RPBE are such single points on r²SCAN+rVV10's structures, and not those methods' own minima or saddles. RPBE has no dispersion term, so can put a state that dispersion binds, as it does a large adsorbed molecule, far too high.", "search": "Paths were searched with the potential PET-MAD (PET-MAD-S 1.6, learned from r²SCAN without spin), with D3(BJ) added. From 2 choices of reacting atoms it relaxed 196 poses with the bonds half made, tried to climb from 10 of them to saddles, and drove the bonds from 20 other starts, and found 17 paths, repeats included. Some of those tries were on this slab with its other bare atoms of group IV capped by H, since the potential can let them catch the fragments. A saddle from there was only a first guess on the bare slab. 3 of the lowest paths were then tried in DFT. The record gives one that runs downhill from the gas if there is one, and otherwise the lowest, preferring those without side reactions. Each saddle has a negative curvature in DFT, and was followed down on both sides. A lower path, or another reaction altogether, may exist. Any barrier between the gas and the path's start wasn't searched for in DFT.", "zero_point_terms": "They are harmonic, from the vibrations of 11 atoms at and around the reacting bonds, with all the others held. Each is for r²SCAN+rVV10's own states, and needn't suit a method whose value is between others.", "warnings": "The optimiser's points go through the program's interface for dynamics, which can warn of a trajectory's energy whenever the search jumps to an unrelated structure. A real change of electronic state at a given structure shows against its single point, and is then listed as a doubt."}, "known_errors": ["This sort of step missed our check against measurements. Against 3 measured activation energies of hydrides' and HCl's sticking on Si(001) and Ge(001), with zero-point terms added and the lowest of our mechanisms for each, r²SCAN+rVV10 was off by 0.33 eV on average (98% of their mean size), and too low in each. On the same structures the error was 0.26 eV (77%) in HSE06-D3(BJ), 0.21 eV (62%) in rev-vdW-DF2, 0.19 eV (57%) in RPBE. An apparent activation energy of sticking is only a rough measure of the saddle's energy from the gas.", "In 94 random steps of this kind, a second search with two to four times the tries found a path more than 0.1 eV lower, or one with no barrier, in 6, where barriers averaged 1.0 eV. Six slower ones hadn't ended, and neither search can find a mechanism that wasn't among its routes.", "On our structures, mostly of non-metals, VASP's single points repeated 133 of r²SCAN+rVV10's barriers to 0.008 eV on average (1% of their mean size), and 159 reaction energies to 0.012 eV (1%). A finer k-mesh moved such values by under 0.01 eV on average (under 1%), and by 0.17 eV at most.", "Energies are electronic ones, extrapolated to no smearing, with no zero-point, thermal or entropy terms and no spin–orbit coupling. They hold for this slab and coverage, and the slab's size wasn't varied for this case."], "doubts": ["Some of these results are doubtful; see the notes after them."], "reacting_bonds": {"site_and_mechanism": "SiH₃ goes to a surface Si atom and H to the other", "bonds_to_form": ["Si145–Si12", "H146–Si11"], "bonds_to_break": ["Si145–H146"]}, "outcome": "One saddle was found on the path.", "values": [{"quantity": "barrier", "definition": "The energy of the saddle less that of the path's start.", "eV": {"r²SCAN+rVV10": 0.19, "HSE06-D3(BJ)": 0.21, "rev-vdW-DF2": 0.25, "RPBE": 0.23}, "agreement": "The slab's 3 methods with dispersion span 0.06 eV, or 32% of r²SCAN+rVV10's value.", "zero_point_term_to_add_eV": {"r²SCAN+rVV10": -0.02}}, {"quantity": "saddle's energy from the gas", "definition": "The energy of the saddle less that of the reactants apart. It's negative where the saddle lies below the gas's level.", "eV": {"r²SCAN+rVV10": -0.21, "HSE06-D3(BJ)": -0.27, "rev-vdW-DF2": -0.1, "RPBE": 0.23}, "agreement": "The slab's 3 methods with dispersion agree on the sign, and span 0.17 eV, or 81% of r²SCAN+rVV10's value. RPBE, without dispersion, has the opposite sign to r²SCAN+rVV10.", "zero_point_term_to_add_eV": {"r²SCAN+rVV10": 0.02}}, {"quantity": "reverse barrier", "definition": "The energy of the saddle less that of the path's end.", "eV": {"r²SCAN+rVV10": 2.04, "HSE06-D3(BJ)": 2.03, "rev-vdW-DF2": 1.92, "RPBE": 1.93}, "agreement": "The slab's 3 methods with dispersion span 0.12 eV, or 6% of r²SCAN+rVV10's value.", "zero_point_term_to_add_eV": {"r²SCAN+rVV10": -0.03}}, {"quantity": "adsorption energy", "definition": "The energy of the path's start less that of the reactants apart. It's negative where the gas binds, before it reacts. Only places near the reacting sites were searched.", "eV": {"r²SCAN+rVV10": -0.41, "HSE06-D3(BJ)": -0.48, "rev-vdW-DF2": -0.36, "RPBE": 0.0}, "agreement": "The slab's 3 methods with dispersion agree on the sign, and span 0.12 eV, or 29% of r²SCAN+rVV10's value.", "zero_point_term_to_add_eV": {"r²SCAN+rVV10": 0.04}}, {"quantity": "reaction energy", "definition": "The energy of the path's end less that of the reactants apart. It's negative where the step releases energy. The product is the minimum in which this path ends, and may not be the lowest.", "eV": {"r²SCAN+rVV10": -2.26, "HSE06-D3(BJ)": -2.3, "rev-vdW-DF2": -2.03, "RPBE": -1.7}, "agreement": "The slab's 3 methods with dispersion agree on the sign, and span 0.27 eV, or 12% of r²SCAN+rVV10's value. RPBE, without dispersion, has the same sign as r²SCAN+rVV10.", "zero_point_term_to_add_eV": {"r²SCAN+rVV10": 0.06}}, {"quantity": "reaction energy to the lowest product found", "definition": "The same equation's energy, to the lowest product of a separate search over sites and conformers, which a learned potential proposed and DFT relaxed. No path to that product was calculated. This case's series take this value. Its route or site, before it relaxed: SiH₃ goes to a surface Si atom and H to the other. In it Si11 is bonded to Si145, Si27, Si23 and Si12; Si12 is bonded to H146, Si28, Si24 and Si11; Si145 is bonded to H147, H148, H149 and Si11; H146 is bonded to Si12.", "eV": {"r²SCAN+rVV10": -2.31, "HSE06-D3(BJ)": -2.36, "rev-vdW-DF2": -2.08, "RPBE": -1.73}, "agreement": "The slab's 3 methods with dispersion agree on the sign, and span 0.28 eV, or 12% of r²SCAN+rVV10's value. RPBE, without dispersion, has the same sign as r²SCAN+rVV10."}], "rate_constants": {"about": "log₁₀ of rates in s⁻¹ over one saddle at one site, by harmonic transition-state theory. Each takes its method's energies, and r²SCAN+rVV10's quantum vibrations of the atoms that the zero-point terms cover, with those under 50 cm⁻¹ raised to that. The spread is that of the methods with dispersion. It isn't the whole error, since tunnelling, other paths, anharmonic motion and the other atoms' entropy are left out. None is given where a barrier is too low for the theory, or from a molecule that the method binds by under 3kT. They haven't been checked against measurements, and aren't rates of growth or etching.", "tables": [{"of": "From the gas over the saddle. It's for a free site and an ideal gas at 1 Torr, and holds while adsorbed molecules mostly desorb again. None is given where they would mostly fill the site.", "rates": [{"celsius": 400, "log10_per_second": {"r²SCAN+rVV10": 4.0, "HSE06-D3(BJ)": 4.4, "rev-vdW-DF2": 3.1, "RPBE": 0.6}, "spread_in_decades": 1.3}, {"celsius": 600, "log10_per_second": {"r²SCAN+rVV10": 3.8, "HSE06-D3(BJ)": 4.1, "rev-vdW-DF2": 3.1, "RPBE": 1.2}, "spread_in_decades": 1.0}, {"celsius": 800, "log10_per_second": {"r²SCAN+rVV10": 3.7, "HSE06-D3(BJ)": 3.9, "rev-vdW-DF2": 3.1, "RPBE": 1.6}, "spread_in_decades": 0.8}, {"celsius": 1000, "log10_per_second": {"r²SCAN+rVV10": 3.6, "HSE06-D3(BJ)": 3.9, "rev-vdW-DF2": 3.2, "RPBE": 1.9}, "spread_in_decades": 0.7}]}, {"of": "From the path's start over the saddle. The molecule can desorb instead, so this doesn't rank gases by how readily they react.", "rates": [{"celsius": 400, "log10_per_second": {"r²SCAN+rVV10": 10.7, "HSE06-D3(BJ)": 10.5, "rev-vdW-DF2": 10.2, "RPBE": null}, "spread_in_decades": 0.5}, {"celsius": 600, "log10_per_second": {"r²SCAN+rVV10": 10.9, "HSE06-D3(BJ)": 10.8, "rev-vdW-DF2": 10.6, "RPBE": null}, "spread_in_decades": 0.3}, {"celsius": 800, "log10_per_second": {"r²SCAN+rVV10": 11.1, "HSE06-D3(BJ)": 11.0, "rev-vdW-DF2": 10.8, "RPBE": null}, "spread_in_decades": 0.3}, {"celsius": 1000, "log10_per_second": {"r²SCAN+rVV10": 11.3, "HSE06-D3(BJ)": 11.2, "rev-vdW-DF2": null, "RPBE": null}}]}, {"of": "Backwards from the path's end over the saddle.", "rates": [{"celsius": 400, "log10_per_second": {"r²SCAN+rVV10": -2.7, "HSE06-D3(BJ)": -2.6, "rev-vdW-DF2": -1.9, "RPBE": -1.9}, "spread_in_decades": 0.8}, {"celsius": 600, "log10_per_second": {"r²SCAN+rVV10": 0.7, "HSE06-D3(BJ)": 0.8, "rev-vdW-DF2": 1.4, "RPBE": 1.4}, "spread_in_decades": 0.7}, {"celsius": 800, "log10_per_second": {"r²SCAN+rVV10": 2.9, "HSE06-D3(BJ)": 3.0, "rev-vdW-DF2": 3.5, "RPBE": 3.4}, "spread_in_decades": 0.6}, {"celsius": 1000, "log10_per_second": {"r²SCAN+rVV10": 4.4, "HSE06-D3(BJ)": 4.5, "rev-vdW-DF2": 4.9, "RPBE": 4.8}, "spread_in_decades": 0.5}]}]}, "notes": ["HSE06-D3(BJ)'s values are less sure, since the program warned of the surface before the step, the path's start, the saddle and the path's end (dispersion reference change)."], "states": {"about": "All of these are r²SCAN+rVV10's, unless a key names another method. An atom's number is its place in the cell, and a bonded neighbour is any atom within about 1.3 times the sum of the covalent radii, which at a saddle can be a mere contact. Energies count from the surface before the step, with any arriving gas far away. An imaginary wavenumber is from DFT's curvature along a direction that the optimiser's model gave, so its size is a lower limit. Stiff vibrations are the harmonic ones above 1300 cm⁻¹, of the atoms around the reacting bonds alone. Bader's charges are left out where their basins were doubtful, and on a slab with covalent bonds between like atoms, where their signs can mislead. Löwdin's are on another scale, and are too positive by the electrons that their orbitals miss, as their mean shows. A slab's gap and edges are those of the whole thin slab at its k-points, surface states and underside included, so they aren't the material's own. Those points omit Γ, so they can overstate even the slab's gap, and serve only to compare states. Where a molecule has no bound empty level, its LUMO is a state of its box. The dipole is the whole cell's, and is positive where its positive end is on top.", "in_order": [{"state": "the surface before the step", "is": "a minimum", "bonded_neighbours_Å": {"Si11": "Si12 2.33, Si27 2.35, Si23 2.35", "Si12": "Si11 2.33, Si24 2.39, Si28 2.39"}, "loewdin_charges_e": {"Si11": 0.23, "Si12": -0.12, "mean of all atoms": 0.04}, "gap_eV": {"r²SCAN+rVV10": 0.42, "HSE06-D3(BJ)": 0.79}, "band_edges_from_the_vacuum_eV": {"r²SCAN+rVV10": {"highest_filled": -5.27, "lowest_empty": -4.85}, "HSE06-D3(BJ)": {"highest_filled": -5.43, "lowest_empty": -4.64}}, "dipole_e_Å": -0.34}, {"state": "the arriving gas", "is": "a molecule of SiH₄", "lengths_Å": {"Si145–H146": 1.48}, "stiff_vibrations_per_cm": [2237, 2242, 2243, 2244], "bonded_neighbours_Å": {"Si145": "H148 1.48, H147 1.48, H146 1.48, H149 1.48", "H146": "Si145 1.48"}, "loewdin_charges_e": {"Si145": 0.56, "H146": -0.08, "mean of all atoms": 0.05}, "homo_lumo_gap_eV": {"r²SCAN+rVV10": 8.81, "HSE06-D3(BJ)": 9.0}}, {"state": "the path's start", "is": "a minimum", "energy_eV": -0.41, "lengths_Å": {"Si145–Si12": 3.61, "H146–Si11": 1.78, "Si145–H146": 1.55}, "stiff_vibrations_per_cm": [1856, 2236, 2283, 2302], "bonded_neighbours_Å": {"Si11": "H146 1.78, Si23 2.37, Si27 2.37, Si12 2.40", "Si12": "Si11 2.40, Si28 2.40, Si24 2.40", "Si145": "H149 1.47, H148 1.47, H147 1.48, H146 1.55", "H146": "Si145 1.55, Si11 1.78"}, "loewdin_charges_e": {"Si11": 0.24, "Si12": -0.19, "Si145": 0.67, "H146": -0.08, "mean of all atoms": 0.04}, "gap_eV": {"r²SCAN+rVV10": 0.46, "HSE06-D3(BJ)": 0.84}, "dipole_e_Å": 0.07}, {"state": "the saddle", "is": "a saddle", "energy_eV": -0.21, "lengths_Å": {"Si145–Si12": 2.82, "H146–Si11": 1.61, "Si145–H146": 1.7}, "angles_deg": {"H146–Si145–Si12": 81, "Si145–H146–Si11": 117}, "imaginary_wavenumber_per_cm": 161, "stiff_vibrations_per_cm": [1694, 2136, 2218, 2257], "bonded_neighbours_Å": {"Si11": "H146 1.61, Si23 2.37, Si27 2.38, Si12 2.39, Si145 2.83", "Si12": "Si24 2.39, Si28 2.39, Si11 2.39, Si145 2.82", "Si145": "H149 1.48, H148 1.48, H147 1.50, H146 1.70, Si12 2.82, Si11 2.83", "H146": "Si11 1.61, Si145 1.70"}, "loewdin_charges_e": {"Si11": 0.22, "Si12": -0.17, "Si145": 0.64, "H146": -0.05, "mean of all atoms": 0.04}, "gap_eV": {"r²SCAN+rVV10": 0.47, "HSE06-D3(BJ)": 0.84}, "dipole_e_Å": -0.11}, {"state": "the path's end", "is": "a minimum", "energy_eV": -2.26, "lengths_Å": {"Si145–Si12": 2.35, "H146–Si11": 1.49, "Si145–H146": 3.93}, "stiff_vibrations_per_cm": [2159, 2198, 2207, 2221], "bonded_neighbours_Å": {"Si11": "H146 1.49, Si27 2.38, Si23 2.38, Si12 2.41", "Si12": "Si145 2.35, Si28 2.37, Si24 2.38, Si11 2.41", "Si145": "H147 1.48, H149 1.49, H148 1.49, Si12 2.35", "H146": "Si11 1.49"}, "loewdin_charges_e": {"Si11": 0.16, "Si12": 0.02, "Si145": 0.42, "H146": -0.04, "mean of all atoms": 0.04}, "gap_eV": {"r²SCAN+rVV10": 0.48, "HSE06-D3(BJ)": 0.85}, "dipole_e_Å": -0.24}]}, "structures": {"about": "Positions in Å of the reacting groups and the atoms that hold them, with the vacuum along +z. The slab is periodic in its plane, so two bonded atoms may be printed a cell apart. The minima and saddles are r²SCAN+rVV10's.", "the path's start": "Si11 8.74 7.80 14.57; Si12 11.06 7.80 15.18; Si23 7.93 5.76 13.69; Si24 11.58 5.97 13.72; Si27 7.93 9.85 13.69; Si28 11.58 9.64 13.72; Si145 8.35 7.74 17.57; H146 7.85 7.82 16.11; H147 7.07 7.71 18.30; H148 9.12 6.49 17.71; H149 9.12 8.97 17.82", "the saddle": "Si11 8.66 7.80 14.62; Si12 11.02 7.81 15.06; Si23 7.93 5.75 13.69; Si24 11.59 5.93 13.70; Si27 7.93 9.86 13.69; Si28 11.59 9.68 13.70; Si145 9.37 7.76 17.36; H146 8.17 7.81 16.16; H147 8.14 7.74 18.20; H148 10.05 6.47 17.62; H149 10.05 9.03 17.69", "the path's end": "Si11 8.50 7.80 14.88; Si12 10.92 7.80 14.92; Si23 7.93 5.81 13.71; Si24 11.58 5.90 13.66; Si27 7.93 9.79 13.71; Si28 11.58 9.71 13.66; Si145 11.87 7.81 17.07; H146 8.01 7.80 16.29; H147 10.81 7.78 18.11; H148 12.74 6.61 17.23; H149 12.69 9.03 17.25"}, "notes_on_the_results": {"doubts": ["The program warned of the lowest product in HSE06-D3(BJ) (dispersion reference change)."]}, "run_times": ["relaxations with the learned potential PET-MAD and D3(BJ) (144 atoms): 79 s on 8 vCPUs (AMD EPYC).", "r²SCAN+rVV10 relaxation in our DFT code, with the learned potential PET-MAD choosing the steps, 11 runs (144 to 149 atoms): 87 to 373 s each on 16 vCPUs (AMD EPYC, Intel Xeon).", "r²SCAN+rVV10 single point in our DFT code, with a search for lower electronic states, 14 runs (144 to 149 atoms): 161 to 464 s each on 16 vCPUs (AMD EPYC, AMD EPYC 9755, Intel Xeon).", "search for the step's paths with the learned potential PET-MAD and D3(BJ), 2 runs (149 to 163 atoms): 1,764 to 2,137 s each on 16 vCPUs (AMD EPYC, Intel Xeon).", "r²SCAN+rVV10 relaxation of a molecule in our DFT code, with the learned potential PET-MAD choosing the steps (5 atoms): 19 s on 8 vCPUs (AMD EPYC).", "r²SCAN+rVV10 single point of a molecule in our DFT code, with a search for lower electronic states (5 atoms): 20 s on 8 vCPUs (AMD EPYC).", "r²SCAN+rVV10 search for saddles and their ends in our DFT code, with the learned potential PET-MAD choosing the steps (149 atoms): 1,085 s on 16 vCPUs (AMD EPYC).", "search for the lowest product with the learned potential PET-MAD and D3(BJ) (149 atoms): 412 s on 16 vCPUs (AMD EPYC).", "rev-vdW-DF2 single point in our DFT code, with a search for lower electronic states, 2 runs (144 to 149 atoms): 112 to 170 s each on 16 vCPUs (AMD EPYC, AMD EPYC 9755).", "RPBE single point in our DFT code, with a search for lower electronic states, 2 runs (144 to 149 atoms): 58 to 126 s each on 16 vCPUs (AMD EPYC, AMD EPYC 9755).", "HSE06-D3(BJ) single point in our DFT code, with a search for lower electronic states (149 atoms): 24 s on one H100.", "rev-vdW-DF2 single point of a molecule in our DFT code, with a search for lower electronic states (5 atoms): 10 s on 8 vCPUs (AMD EPYC).", "RPBE single point of a molecule in our DFT code, with a search for lower electronic states (5 atoms): 6 s on 8 vCPUs (AMD EPYC).", "HSE06-D3(BJ) single point of a molecule in our DFT code, with a search for lower electronic states (5 atoms): 15 s on 8 vCPUs (AMD EPYC).", "HSE06-D3(BJ) single point in our DFT code, with a search for lower electronic states (144 atoms): 27 s on one H200.", "rev-vdW-DF2 single points on 3 structures in our DFT code, with a search for lower electronic states (149 atoms): 235 s on 16 vCPUs (AMD EPYC).", "RPBE single points on 3 structures in our DFT code, with a search for lower electronic states (149 atoms): 244 s on 16 vCPUs (AMD EPYC).", "HSE06-D3(BJ) single points on 3 structures in our DFT code, with a search for lower electronic states (149 atoms): 55 s on one H200.", "r²SCAN+rVV10 force constants by finite differences in our DFT code, 4 runs (144 to 149 atoms): 486 to 1,024 s each on 16 vCPUs (AMD EPYC).", "r²SCAN+rVV10 force constants by finite differences in our DFT code (5 atoms): 48 s on 8 vCPUs (AMD EPYC)."]}